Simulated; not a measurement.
{"series": "Responses to fields and strains: HfO2 with n Sc on cation sites and n P on cation sites, in a cell of 32 formula units, stress-free", "what_changes": "the number n", "about": "These values are gathered from the members' own records, and the series may have further members that aren't given here. A pair of members is compared in the methods that have both. The methods disagree on it if two put it in opposite orders, each by more than any stated margin, and it's otherwise too close to tell if one is within that margin. Signs are counted likewise. A percentage is null where the mean size is within the margin. Agreement between methods doesn't show that they're right.", "quantities": [{"quantity": "the polar phase's mean static permittivity", "methods_and_checks": ["DFT, for one domain at 0 K, from structures that the learned potential PET-MAD proposed. Each functional has its own relaxations. Against measurements, the static permittivity of stress-free cells in r²SCAN+rVV10 had errors of −31 to +145% (8 values) in HfO2 and its alloys and −11 to +27% (6 values) in ZrO2 and its alloys."], "members": [{"member": "n = 0 (Hf32O64)", "r²SCAN+rVV10": 20.9, "r²SCAN": 21.6, "PBEsol": 22.3, "LDA": 21.1, "HSE06": 20.8}, {"member": "n = 1 (Hf30ScPO64)", "r²SCAN+rVV10": 21.3, "r²SCAN": 22.1, "PBEsol": 22.7, "LDA": 21.4, "HSE06": 21.5}, {"member": "n = 2 (Hf28Sc2P2O64)", "r²SCAN+rVV10": 24.0, "r²SCAN": 24.8, "PBEsol": 25.4, "LDA": 24.2, "HSE06": 24.3}, {"member": "n = 3 (Hf26Sc3P3O64)", "r²SCAN+rVV10": 22.5, "r²SCAN": 21.7, "PBEsol": 23.0, "LDA": 21.2, "HSE06": 21.0}], "agreement": {"margin": 0.2, "all methods": {"on_each_member's_sign": {"agree": 4, "disagree": 0}, "on_each_pair's_order": {"agree": 4, "disagree": 1, "too_close_to_tell": 1}}, "r²SCAN against r²SCAN+rVV10": {"on_each_member's_sign": {"agree": 4, "disagree": 0}, "on_each_pair's_order": {"agree": 4, "disagree": 1, "too_close_to_tell": 1}, "mean_difference": 0.375, "mean_absolute_difference_as_percent_of_the_mean_size": 3.5, "mean_absolute_difference_in_changes_between_members_as_percent_of_their_mean_size": 46.7}, "PBEsol against r²SCAN+rVV10": {"on_each_member's_sign": {"agree": 4, "disagree": 0}, "on_each_pair's_order": {"agree": 6, "disagree": 0}, "mean_difference": 1.17, "mean_absolute_difference_as_percent_of_the_mean_size": 5.3, "mean_absolute_difference_in_changes_between_members_as_percent_of_their_mean_size": 25.7}, "LDA against r²SCAN+rVV10": {"on_each_member's_sign": {"agree": 4, "disagree": 0}, "on_each_pair's_order": {"agree": 4, "disagree": 0, "too_close_to_tell": 2}, "mean_difference": -0.2, "mean_absolute_difference_as_percent_of_the_mean_size": 2.0, "mean_absolute_difference_in_changes_between_members_as_percent_of_their_mean_size": 43.8}, "HSE06 against r²SCAN+rVV10": {"on_each_member's_sign": {"agree": 4, "disagree": 0}, "on_each_pair's_order": {"agree": 4, "disagree": 1, "too_close_to_tell": 1}, "mean_difference": -0.275, "mean_absolute_difference_as_percent_of_the_mean_size": 2.4, "mean_absolute_difference_in_changes_between_members_as_percent_of_their_mean_size": 54.3}}}, {"quantity": "the polar phase's e33, in C/m²", "methods_and_checks": ["DFT, for one domain at 0 K, from structures that the learned potential PET-MAD proposed. Each functional has its own relaxations. Signs are for an axis along the polarisation, as counted from the fluorite structure. This quantity wasn't checked against measurements in HfO2 or ZrO2."], "members": [{"member": "n = 0 (Hf32O64)", "r²SCAN+rVV10": -1.4, "r²SCAN": -1.27, "PBEsol": -1.34, "LDA": -1.47, "HSE06": -1.3}, {"member": "n = 1 (Hf30ScPO64)", "r²SCAN+rVV10": -1.25, "r²SCAN": -1.19, "PBEsol": -1.18, "LDA": -1.31, "HSE06": -1.23}, {"member": "n = 2 (Hf28Sc2P2O64)", "r²SCAN+rVV10": -1.42, "r²SCAN": -1.38, "PBEsol": -1.34, "LDA": -1.43, "HSE06": -1.58}, {"member": "n = 3 (Hf26Sc3P3O64)", "r²SCAN+rVV10": -0.95, "r²SCAN": -0.61, "PBEsol": -0.49, "LDA": -0.43, "HSE06": -0.52}], "agreement": {"margin": 0.015, "all methods": {"on_each_member's_sign": {"agree": 4, "disagree": 0}, "on_each_pair's_order": {"agree": 5, "disagree": 1}}, "r²SCAN against r²SCAN+rVV10": {"on_each_member's_sign": {"agree": 4, "disagree": 0}, "on_each_pair's_order": {"agree": 6, "disagree": 0}, "mean_difference": 0.142, "mean_absolute_difference_as_percent_of_the_mean_size": 11.4, "mean_absolute_difference_in_changes_between_members_as_percent_of_their_mean_size": 62.2}, "PBEsol against r²SCAN+rVV10": {"on_each_member's_sign": {"agree": 4, "disagree": 0}, "on_each_pair's_order": {"agree": 5, "disagree": 0, "too_close_to_tell": 1}, "mean_difference": 0.167, "mean_absolute_difference_as_percent_of_the_mean_size": 13.3, "mean_absolute_difference_in_changes_between_members_as_percent_of_their_mean_size": 77.6}, "LDA against r²SCAN+rVV10": {"on_each_member's_sign": {"agree": 4, "disagree": 0}, "on_each_pair's_order": {"agree": 5, "disagree": 1}, "mean_difference": 0.095, "mean_absolute_difference_as_percent_of_the_mean_size": 13.1, "mean_absolute_difference_in_changes_between_members_as_percent_of_their_mean_size": 116.7}, "HSE06 against r²SCAN+rVV10": {"on_each_member's_sign": {"agree": 4, "disagree": 0}, "on_each_pair's_order": {"agree": 6, "disagree": 0}, "mean_difference": 0.0975, "mean_absolute_difference_as_percent_of_the_mean_size": 14.1, "mean_absolute_difference_in_changes_between_members_as_percent_of_their_mean_size": 118.6}}}, {"quantity": "the polar phase's d33 with its plane clamped, in pm/V", "methods_and_checks": ["DFT, for one domain at 0 K, from structures that the learned potential PET-MAD proposed. Each functional has its own relaxations. Signs are for an axis along the polarisation, as counted from the fluorite structure. This quantity wasn't checked against measurements in HfO2 or ZrO2."], "members": [{"member": "n = 0 (Hf32O64)", "r²SCAN+rVV10": -3.42, "r²SCAN": -3.1, "PBEsol": -3.42, "LDA": -3.64, "HSE06": -3.11}, {"member": "n = 1 (Hf30ScPO64)", "r²SCAN+rVV10": -3.3, "r²SCAN": -3.16, "PBEsol": -3.26, "LDA": -3.48, "HSE06": -3.26}, {"member": "n = 2 (Hf28Sc2P2O64)", "note": "Its own record lists a doubt. The polar phase's softest strain has a modulus of 52 GPa in r²SCAN+rVV10, 39 GPa in r²SCAN, 48 GPa in PBEsol, 62 GPa in LDA and 24 GPa in HSE06, so the constants d that involve it are uncertain.", "r²SCAN+rVV10": -3.87, "r²SCAN": -3.81, "PBEsol": -3.85, "LDA": -3.96, "HSE06": -4.58}, {"member": "n = 3 (Hf26Sc3P3O64)", "r²SCAN+rVV10": -3.07, "r²SCAN": -1.69, "PBEsol": -1.28, "LDA": -0.92, "HSE06": -1.27}], "agreement": {"margin": 0.05, "all methods": {"on_each_member's_sign": {"agree": 4, "disagree": 0}, "on_each_pair's_order": {"agree": 5, "disagree": 1}}, "r²SCAN against r²SCAN+rVV10": {"on_each_member's_sign": {"agree": 4, "disagree": 0}, "on_each_pair's_order": {"agree": 5, "disagree": 1}, "mean_difference": 0.475, "mean_absolute_difference_as_percent_of_the_mean_size": 13.9, "mean_absolute_difference_in_changes_between_members_as_percent_of_their_mean_size": 164.3}, "PBEsol against r²SCAN+rVV10": {"on_each_member's_sign": {"agree": 4, "disagree": 0}, "on_each_pair's_order": {"agree": 6, "disagree": 0}, "mean_difference": 0.462, "mean_absolute_difference_as_percent_of_the_mean_size": 13.5, "mean_absolute_difference_in_changes_between_members_as_percent_of_their_mean_size": 213.9}, "LDA against r²SCAN+rVV10": {"on_each_member's_sign": {"agree": 4, "disagree": 0}, "on_each_pair's_order": {"agree": 6, "disagree": 0}, "mean_difference": 0.415, "mean_absolute_difference_as_percent_of_the_mean_size": 19.3, "mean_absolute_difference_in_changes_between_members_as_percent_of_their_mean_size": 285.7}, "HSE06 against r²SCAN+rVV10": {"on_each_member's_sign": {"agree": 4, "disagree": 0}, "on_each_pair's_order": {"agree": 5, "disagree": 1}, "mean_difference": 0.36, "mean_absolute_difference_as_percent_of_the_mean_size": 20.9, "mean_absolute_difference_in_changes_between_members_as_percent_of_their_mean_size": 309.5}}}, {"quantity": "the tetragonal phase's mean static permittivity", "methods_and_checks": ["DFT, for one domain at 0 K, from structures that the learned potential PET-MAD proposed. Each functional has its own relaxations. Against measurements, the static permittivity of stress-free cells in r²SCAN+rVV10 had errors of −31 to +145% (8 values) in HfO2 and its alloys and −11 to +27% (6 values) in ZrO2 and its alloys."], "members": [{"member": "n = 0 (Hf32O64)", "r²SCAN+rVV10": 79.6, "r²SCAN": 122.1, "PBEsol": 85.4, "LDA": 56.2, "HSE06": 81.3}, {"member": "n = 1 (Hf30ScPO64)", "note": "In r²SCAN, PBEsol and HSE06 the tetragonal cell has distorted with the cell's own period, and only 60 to 73% of the Hf and Zr that could have eight bonds keep them. That can halve its permittivity. The other methods are in a less distorted form. In r²SCAN+rVV10 the tetragonal cell would deform if it were wholly free, so its permittivity is only that of a held cell. The other methods weren't tested for that. The tetragonal phase's ions don't respond linearly to fields of ±1 MV/cm in r²SCAN+rVV10, so its linear values may hold only for much smaller ones.", "PBEsol": 45.0, "LDA": 43.6, "HSE06": 38.6}, {"member": "n = 2 (Hf28Sc2P2O64)", "note": "In every method the tetragonal cell has distorted with the cell's own period, and only 39 to 50% of the Hf and Zr that could have eight bonds keep them. That can halve its permittivity. In r²SCAN+rVV10 the tetragonal cell would deform if it were wholly free, so its permittivity is only that of a held cell. The other methods weren't tested for that. The tetragonal phase's ions don't respond linearly to fields of ±1 MV/cm in r²SCAN+rVV10, so its linear values may hold only for much smaller ones.", "LDA": 45.5, "HSE06": 34.4}, {"member": "n = 3 (Hf26Sc3P3O64)", "note": "In every method the tetragonal cell has distorted with the cell's own period, and only 50 to 65% of the Hf and Zr that could have eight bonds keep them. That can halve its permittivity. In r²SCAN+rVV10 the tetragonal cell would deform if it were wholly free, so its permittivity is only that of a held cell. The other methods weren't tested for that.", "PBEsol": 34.7, "LDA": 33.6, "HSE06": 32.1}]}, {"quantity": "the monoclinic phase's mean static permittivity", "methods_and_checks": ["DFT, for one domain at 0 K, from structures that the learned potential PET-MAD proposed. Each functional has its own relaxations. Against measurements, the static permittivity of stress-free cells in r²SCAN+rVV10 had errors of −31 to +145% (8 values) in HfO2 and its alloys and −11 to +27% (6 values) in ZrO2 and its alloys."], "members": [{"member": "n = 0 (Hf32O64)", "r²SCAN+rVV10": 17.3, "r²SCAN": 17.6, "PBEsol": 18.2, "LDA": 17.5, "HSE06": 17.0}, {"member": "n = 1 (Hf30ScPO64)", "r²SCAN+rVV10": 16.9, "r²SCAN": 17.3, "PBEsol": 17.8, "LDA": 17.0, "HSE06": 16.7}, {"member": "n = 2 (Hf28Sc2P2O64)", "r²SCAN+rVV10": 16.8, "r²SCAN": 17.3, "PBEsol": 17.7, "LDA": 16.8, "HSE06": 16.9}, {"member": "n = 3 (Hf26Sc3P3O64)", "r²SCAN+rVV10": 16.8, "r²SCAN": 17.3, "PBEsol": 17.6, "LDA": 16.7, "HSE06": 16.7}], "agreement": {"margin": 0.2, "all methods": {"on_each_member's_sign": {"agree": 4, "disagree": 0}, "on_each_pair's_order": {"agree": 2, "disagree": 0, "too_close_to_tell": 4}}, "r²SCAN against r²SCAN+rVV10": {"on_each_member's_sign": {"agree": 4, "disagree": 0}, "on_each_pair's_order": {"agree": 3, "disagree": 0, "too_close_to_tell": 3}, "mean_difference": 0.425, "mean_absolute_difference_as_percent_of_the_mean_size": 2.5, "mean_absolute_difference_in_changes_between_members_as_percent_of_their_mean_size": 43.7}, "PBEsol against r²SCAN+rVV10": {"on_each_member's_sign": {"agree": 4, "disagree": 0}, "on_each_pair's_order": {"agree": 3, "disagree": 0, "too_close_to_tell": 3}, "mean_difference": 0.875, "mean_absolute_difference_as_percent_of_the_mean_size": 5.2, "mean_absolute_difference_in_changes_between_members_as_percent_of_their_mean_size": 18.8}, "LDA against r²SCAN+rVV10": {"on_each_member's_sign": {"agree": 4, "disagree": 0}, "on_each_pair's_order": {"agree": 3, "disagree": 0, "too_close_to_tell": 3}, "mean_difference": 0.05, "mean_absolute_difference_as_percent_of_the_mean_size": 0.6, "mean_absolute_difference_in_changes_between_members_as_percent_of_their_mean_size": 62.5}, "HSE06 against r²SCAN+rVV10": {"on_each_member's_sign": {"agree": 4, "disagree": 0}, "on_each_pair's_order": {"agree": 2, "disagree": 0, "too_close_to_tell": 4}, "mean_difference": -0.125, "mean_absolute_difference_as_percent_of_the_mean_size": 1.0, "mean_absolute_difference_in_changes_between_members_as_percent_of_their_mean_size": 81.2}}}]}